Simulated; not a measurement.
{"formula": "Cu2CoF6", "space_group": "C2/m", "property": "infrared spectrum", "method": {"name": "r²SCAN+U (U = 2.3 eV on Co), from the harmonic vibrations at Γ and the Born charges, with those charges from Berry phases, and with the electronic permittivity in HSE06", "program": "dft", "known_error": "In our tests of r²SCAN on 200 measured infrared and Raman lines of 41 crystals, half of the frequencies were within 1.6% and nine in ten within 7%, soft ones worst, but no intensity was compared with a measurement; none of those tests was on a magnet."}, "notes": ["In our tests HSE06's electronic permittivity was 5% below the measured one in MnO, and 7 to 25% below PBEsol+U's in four oxides.", "By symmetry, the optical modes are 8Ag + 4Bg, seen in Raman spectra alone; and 4Au + 8Bu, seen in infrared spectra alone.", "Only a few kinds of bond are examined in naming a mode's motion, so it may also stretch others.", "The magnetic order has less symmetry than the atoms, and the modes are averaged over its domains, so any splitting that it causes is left out.", "The lines are at their harmonic, transverse frequencies. Stability away from Γ wasn't calculated. Intensities are areas, averaged over directions and for a mole of the formula as it's written. A relative one has the largest as 100, and is null where symmetry forbids the line. Brackets give the direction of the field that is absorbed. Only the main shares of the kinetic energy are given.", "The remaining notes are on the crystal's structure and ground state.", "r²SCAN+U can choose the wrong magnetic order, or give one to a crystal that really has none."], "caution": "Some of these results are doubtful; see the notes after them.", "values": {"infrared_active_lines": 12, "strongest_line_cm-1": 454, "its_intensity_km_per_mol": 561, "total_intensity_km_per_mol": 1981, "highest_polar_longitudinal_frequency_cm-1": 691, "lines": [{"frequency_cm-1": 62, "symmetry": "Bg", "relative_intensity": null, "raman_active": true, "kinetic_energy": "Cu 55%, F 45%"}, {"frequency_cm-1": 86, "symmetry": "Ag", "relative_intensity": null, "raman_active": true, "kinetic_energy": "F 52%, Cu 48%"}, {"frequency_cm-1": 89, "symmetry": "Bu (⊥ b)", "relative_intensity": 12, "raman_active": false, "kinetic_energy": "F 60%, Co 37%"}, {"frequency_cm-1": 112, "symmetry": "Au (∥ b)", "relative_intensity": 12, "raman_active": false, "kinetic_energy": "Co 77%, Cu 18%", "motion": "stretches Co–F"}, {"frequency_cm-1": 138, "symmetry": "Bu (⊥ b)", "relative_intensity": 11, "raman_active": false, "kinetic_energy": "F 70%, Co 23%"}, {"frequency_cm-1": 145, "symmetry": "Ag", "relative_intensity": null, "raman_active": true, "kinetic_energy": "F 57%, Cu 43%"}, {"frequency_cm-1": 160, "symmetry": "Bu (⊥ b)", "relative_intensity": 34, "raman_active": false, "kinetic_energy": "Cu 48%, F 40%"}, {"frequency_cm-1": 174, "symmetry": "Ag", "relative_intensity": null, "raman_active": true, "kinetic_energy": "F 60%, Cu 40%"}, {"frequency_cm-1": 184, "symmetry": "Bg", "relative_intensity": null, "raman_active": true, "kinetic_energy": "F 97%"}, {"frequency_cm-1": 211, "symmetry": "Ag", "relative_intensity": null, "raman_active": true, "kinetic_energy": "F 96%"}, {"frequency_cm-1": 211, "symmetry": "Au (∥ b)", "relative_intensity": 11, "raman_active": false, "kinetic_energy": "F 87%"}, {"frequency_cm-1": 223, "symmetry": "Bu (⊥ b)", "relative_intensity": 6, "raman_active": false, "kinetic_energy": "F 65%, Co 33%"}, {"frequency_cm-1": 234, "symmetry": "Bg", "relative_intensity": null, "raman_active": true, "kinetic_energy": "F 77%, Cu 23%", "motion": "stretches Co–F"}, {"frequency_cm-1": 258, "symmetry": "Au (∥ b)", "relative_intensity": 34, "raman_active": false, "kinetic_energy": "F 89%", "motion": "stretches Co–F"}, {"frequency_cm-1": 260, "symmetry": "Ag", "relative_intensity": null, "raman_active": true, "kinetic_energy": "F 64%, Cu 36%"}, {"frequency_cm-1": 267, "symmetry": "Bu (⊥ b)", "relative_intensity": 2, "raman_active": false, "kinetic_energy": "F 69%, Cu 19%"}, {"frequency_cm-1": 326, "symmetry": "Ag", "relative_intensity": null, "raman_active": true, "kinetic_energy": "F 90%"}, {"frequency_cm-1": 365, "symmetry": "Bu (⊥ b)", "relative_intensity": 23, "raman_active": false, "kinetic_energy": "F 59%, Co 30%"}, {"frequency_cm-1": 438, "symmetry": "Bu (⊥ b)", "relative_intensity": 22, "raman_active": false, "kinetic_energy": "F 89%", "motion": "stretches Cu–F"}, {"frequency_cm-1": 454, "symmetry": "Bu (⊥ b)", "relative_intensity": 100, "raman_active": false, "kinetic_energy": "F 72%, Cu 17%", "motion": "stretches Cu–F and Co–F"}, {"frequency_cm-1": 472, "symmetry": "Ag", "relative_intensity": null, "raman_active": true, "kinetic_energy": "F 87%", "motion": "stretches Cu–F and Co–F"}, {"frequency_cm-1": 509, "symmetry": "Ag", "relative_intensity": null, "raman_active": true, "kinetic_energy": "F 92%", "motion": "stretches Cu–F"}, {"frequency_cm-1": 613, "symmetry": "Au (∥ b)", "relative_intensity": 86, "raman_active": false, "kinetic_energy": "F 80%, Cu 20%", "motion": "stretches Cu–F"}, {"frequency_cm-1": 620, "symmetry": "Bg", "relative_intensity": null, "raman_active": true, "kinetic_energy": "F 81%, Cu 19%", "motion": "stretches Cu–F"}]}, "structure": {"cell": {"a": 10.532, "b": 3.695, "c": 6.597, "beta": 122.16}, "sites": [["Cu", "4i", 0.1801, 0, 0.6263], ["Co", "2a", 0, 0, 0], ["F", "4i", -0.0068, 0, 0.6953], ["F", "4i", 0.2982, 0, 0.3808], ["F", "4i", 0.3655, 0, 0.9228]], "relaxed_in": "r²SCAN+U (U = 2.3 eV on Co)", "starting_structure": "a calculated one from the Alexandria database"}, "ground_state": {"method": "r²SCAN+U", "program": "dft", "energy_above_hull_meV_per_atom": 69, "magnetic_order": "antiferromagnetic"}, "notes_on_the_results": {"notes": ["The second strongest line, at 613 cm⁻¹, is 86% as strong as the strongest, so a small error could make them change places.", "The Born charges, as means over directions and each element's atoms, are 2.10 for Cu, 2.35 for Co and −1.09 for F. A line's dipole needn't follow from the mean Born charges, since their principal values run from 1.64 to 2.37 for Cu and from −1.88 to −0.56 for F.", "The remaining notes are on the crystal's structure and ground state.", "In its magnetic order, a distortion shifts atoms by up to 0.02 Å, which is averaged out in the structure that is given.", "The crystal has moments on Cu, which has no U, and in our tests on such compounds the gap in r²SCAN+U was typically a third of HSE06's."]}, "run_times": {"this_property": ["r²SCAN+U finite-difference Γ-point phonons with their ground state (18 atoms, 80 k-points, spin-polarised): 19 min on 16 vCPUs (Intel Xeon).", "r²SCAN+U single point with Berry-phase polarisation, 28 runs (18 atoms, 120 k-points, spin-polarised): 22 s to 1.7 min each on 16 vCPUs, summing to 28 min.", "HSE06 single point (18 atoms, 24 k-points, spin-polarised): 7.0 min on 16 vCPUs (Intel Xeon).", "HSE06 DFPT permittivity and Born charges with their ground state (18 atoms, 24 k-points, further k-points of its own for the field's response, spin-polarised): 3.8 min on 32 vCPUs (Intel Xeon).", "Together these used 16 vCPU-hours."]}}